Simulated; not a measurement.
{"fragment": "H2", "formula": "H2", "covered_by": "CH2CHCH2*, 2 in the cell, or 2.0 a nm²", "face": "Rh(111)", "about": "Part of a network of reactions for the thermal atomic layer deposition of Rh on itself. The slab was cut from the crystal at rev-vdW-DF2's lattice (a = 3.811 Å), and is 6.6 Å thick, with its lowest 50% of atoms held. In rev-vdW-DF2's tests of this slab with Cl, CO and an adatom, a finer k-mesh than the energies' moved an energy of adsorption by up to 0.01 eV (0.6%), a wider cell (where the site was the same) by 0.04 eV (2.1%), and more held layers by 0.06 eV (3.0%), where the percentages are of those energies' mean size. The clean slab has no moment in rev-vdW-DF2, but r²SCAN+rVV10 has a magnetic state that is 3 meV an atom lower, which isn't used.", "method": "Plane-wave PAW DFT in our DFT code. rev-vdW-DF2 made the structures and vibrations, from starts that learned potentials proposed, and r²SCAN+rVV10, optB88-vdW and RPBE are single points on those structures. optB88-vdW is close kin to rev-vdW-DF2, so their agreement shows little. RPBE has no dispersion, so it binds large fragments too weakly, to the slab and to each other. A star marks what is adsorbed. Energies are electronic, with no zero-point energy unless they say so. PET-MAD ran with D3 dispersion. The slab is Rh64, with its lowest 32 atoms held, in a cell of 1.01 nm² by 22.5 Å, with a dipole correction. Its k-mesh is 2×2 shifted for structures and 3×3 shifted for energies, which are extrapolated from a Gaussian smearing of 0.2 eV. Each energy had a search for lower electronic states. rev-vdW-DF2's also tested for a magnet, and the other methods have spin only where it found one. In a bond or a structure the slab's atoms are marked (s) and the layer's (l), and z is from the slab's highest atom under the layer alone. Atoms count as bonded within 1.22 times the sum of their covalent radii plus 0.1 Å, and hollows of different stacking aren't told apart. Wavenumbers are with the slab held still, so by the reduced mass the stretch of a bond to one of its atoms is too low, by up to about half where that atom is much the lighter. The layer is held still too, so the stretch of a heavy atom's bond to one of its light atoms can be several times too low. The layer's copies are spectators, and whatever the equation names is added to them. Every structure has that same count, which stay whole on the slab but are arranged anew, and its energy is taken against the layer alone, as its own search arranged it, which needn't be the lowest way. What is added can squeeze the spectators into the rest of a small cell, which can cost more than on a wide face at this coverage. Only a metal atom that is added, bare or in a complex, may bond to spectators, and not if one of its ligands is their like. Any other bond to one counts as another species, and so as another step. Whether such a layer would form, or last at a process's temperature, isn't tested here.", "the_layer_alone_in_rev-vdW-DF2": {"copies_by_their_bonds": {"C to 1 Rh (×3)": 2}}, "known_errors": ["Against 9 binding energies of H, O and small molecules on Ru, Rh and Ir, derived from measurements, the mean absolute error was 0.33 eV (29% of the mean size) in rev-vdW-DF2, 0.49 (43%) in r²SCAN+rVV10, 0.33 (29%) in optB88-vdW and 0.29 (25%) in RPBE. In rev-vdW-DF2, all of them were too strong. RPBE's error is mostly that of NH₃ and two alkanes, which it binds too weakly or not at all. In rev-vdW-DF2, 7 differences between them of over 0.2 eV (0.61 on average) were 25% off, and 100% had the right sign. So rev-vdW-DF2 missed our pass mark (0.2 eV and 25%, with differences under 50% off and 85% right in sign). Trends between faces are barely tested. No measured case had a halogen, a precursor or a large ligand, or was on Mo or a compound.", "That check is of clean faces. Among spectators only two values were checked, water's binding among O on Ru and CO's barrier to burning among O on Rh (with 0.44 of a layer, against the measured 0.5), and the mean absolute error was 0.18 eV (20% of the mean size) in rev-vdW-DF2, 0.33 (37%) in r²SCAN+rVV10, 0.18 (21%) in optB88-vdW and 0.27 (30%) in RPBE. These are too few for a pass.", "A lower arrangement may exist. A fragment that is no step's reactant has seldom had such a start.", "Of 161 random states and tops on covered faces, a search twice as long from another seed found one lower by over 0.1 eV for 29 (18%), by 1.12 eV at most, and only a higher one for 25. It found one for 1 of the 2 that had none.", "In 14 random cases with no spin in the narrower cells, VASP's r²SCAN+rVV10 gave the saddles' heights over their two ends within 0.008 eV of this program's on average (1.0% of their mean size), and 0.04 eV at worst."], "search": "The learned potential PET-MAD relaxed 56 starts, and then 32 changes to the lowest. The starts brought the free molecule down onto the layer or into a hole in it, or took its poses from the clean face, so a lower form may lie behind a barrier. Some were set aside, as it broke up (30 starts). Another learned potential relaxed the lowest again. DFT relaxed 6 of the proposed structures.", "reaction": "H2(g) → H2*", "its_energy_eV": {"covered": {"rev-vdW-DF2": -0.39, "r²SCAN+rVV10": -0.58, "optB88-vdW": -0.32, "RPBE": -0.11, "range": "0.47 eV, 134% of their mean size (0.26 eV without RPBE)", "signs": "agree"}, "clean": {"rev-vdW-DF2": -0.47, "r²SCAN+rVV10": -0.65, "optB88-vdW": -0.39, "RPBE": -0.22}}, "rise_from_the_clean_face_eV": {"rev-vdW-DF2": 0.08, "r²SCAN+rVV10": 0.07, "optB88-vdW": 0.07, "RPBE": 0.11, "range": "0.04 eV, of values near zero (0.01 eV without RPBE)", "signs": "agree"}, "entrance": "PET-MAD pressed the molecule through the layer onto the slab and lifted it off in several ways, and DFT relaxed only the highest point of the lowest one or two, with the height of its centre held and springs that keep its bonds from stretching far, which can raise it. A point whose layer then moved by over 0.8 Å is passed over, so the easiest way in may be lower. It lay 4.0 Å from the slab, and at -0.06 eV against the free molecule in rev-vdW-DF2. So no clear barrier over the gas was seen, but the potential may hide one further in.", "in_rev-vdW-DF2": {"bonded": "H to 1 Rh (×2)", "bonded_on_the_clean_face": "H to 1 Rh (×2)", "bonds_to_the_slab_Å": {"H1–Rh(s)": [1.66], "H2–Rh(s)": [1.66]}, "own_bonds_Å": {"H1–H2": 0.97}, "bader_charge_e": -0.01, "bader_charges_e": {"H1": 0.0, "H2": -0.01}, "work_function_eV": {"the_layer_alone": 4.41, "with_it": 4.32}, "wavenumbers_cm-1": "195 233 345 649 1825 2125", "to_the_nearest_spectators_Å": ["H2–H(l) 2.65", "H2–H(l) 3.31"], "structure_Å": "H1 0.00 0.00 1.54; H2 0.90 0.36 1.54; Rh(s) 0.44 0.22 -0.05; H(l) -0.13 2.63 2.42; H(l) 3.47 2.29 2.35"}, "doubts": ["Some of these results are doubtful; see the notes after them."], "notes_on_the_results": {"doubts": ["On PET-MAD 30 of 56 starts of H2* broke up, so it may split where it reaches the slab, as most of those starts put it in a ready hole in the layer. Its state is only the lowest that stayed whole.", "On PET-MAD 30 of 40 starts of H2* on the clean face broke up, so it may split as it lands. Its state is only the lowest that stayed whole."]}, "run_times": ["a search for a fragment's layers with the learned potential PET-MAD (136 atoms): 3,012 s on 16 vCPUs (AMD EPYC).", "anneals by molecular dynamics, and relaxations with a learned potential, and not DFT (80 atoms): 85 s on one shared H100.", "relaxations with a learned potential, and not DFT, 2 runs (80 to 82 atoms): 2 s each on one shared H100.", "rev-vdW-DF2 relaxation of a slab in our DFT code, 11 runs (80 to 82 atoms): 67 to 1,224 s each on 16 vCPUs (AMD EPYC, Intel Xeon).", "rev-vdW-DF2 single point on a slab in our DFT code, with a search for lower electronic states, 6 runs (80 to 82 atoms): 34 to 1,005 s each on 16 vCPUs (AMD EPYC, Intel Xeon).", "a search for a fragment's poses with the learned potential PET-MAD (66 atoms): 152 s on 16 vCPUs (AMD EPYC).", "a search for a fragment's poses among spectators with the learned potential PET-MAD (82 atoms): 978 s on 16 vCPUs (Intel Xeon).", "r²SCAN+rVV10 single point on a slab in our DFT code, with a search for lower electronic states, 4 runs (80 to 82 atoms): 144 to 371 s each on 16 vCPUs (AMD EPYC, Intel Xeon).", "optB88-vdW single point on a slab in our DFT code, with a search for lower electronic states, 4 runs (80 to 82 atoms): 49 to 61 s each on 16 vCPUs (AMD EPYC).", "RPBE single point on a slab in our DFT code, with a search for lower electronic states, 4 runs (80 to 82 atoms): 31 to 64 s each on 16 vCPUs (AMD EPYC, Intel Xeon).", "rev-vdW-DF2 force constants of an adsorbate by finite differences in our DFT code (82 atoms): 181 s on 16 vCPUs (AMD EPYC).", "rev-vdW-DF2 relaxation with a molecule's height held in our DFT code, with the learned potential PET-MAD choosing the steps, 2 runs (82 atoms): 63 to 65 s each on 16 vCPUs (AMD EPYC)."]}